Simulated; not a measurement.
{"formula": "NdPuN2I", "space_group": "P2_1/m", "property": "Bader charges", "method": {"name": "r²SCAN, with Bader's analysis of the density", "program": "our DFT code", "known_error": "In our tests on ten compounds of lanthanides with 4f in the core, our DFT code's charge on the lanthanide was 0.03 to 0.08 e higher than VASP's, and no other element's differed by more."}, "notes": ["Sites are numbered by element in the order of the structure's list, and are given only where an element's atoms differ by 0.05 e or more.", "A Bader charge is not an oxidation state: in a salt it's usually smaller, and in an alloy it also counts how the atoms share the space.", "Our own script averages the atoms' charges, and gives any maximum of the density on a bond between two like atoms of a non-metal or metalloid to those atoms.", "The values leave out spin–orbit coupling.", "The remaining notes are on the crystal's structure and ground state.", "Nd is calculated as trivalent, with its 4f electrons held in the core, so their moment and levels are left out. Its PAW file is pslibrary's, regenerated with an added f projector that was set by agreement with VASP.", "A partly filled 5f shell has several states in r²SCAN, and a calculation can end in one that is up to 0.1 eV per atom above the lowest, with another gap and another ranking of the magnetic orders.", "r²SCAN puts the filled 5f levels of plutonium too high and the empty ones too low, so the real gap may be much wider than r²SCAN's, as it was by 1.5 to 2 eV in our tests of three dioxides.", "With spin–orbit coupling a gap in r²SCAN is usually too narrow, so it needn't be nearer the real one than the gap without.", "The ground state's values with spin–orbit coupling are our DFT code's without it, plus the changes that VASP finds in r²SCAN, since our DFT code can't add it with our PAW files that hold 4f electrons in the core.", "r²SCAN can choose the wrong magnetic order, or give one to a crystal that really has none."], "caution": "The crystal's structure or ground state is in some doubt; see the notes after the results.", "structure": {"cell": {"a": 7.382, "b": 4.208, "c": 8.015, "beta": 106.46}, "sites": [["Nd", "2e", 0.1518, 0.25, 0.417], ["Pu", "2e", 0.1376, 0.25, 0.9108], ["N", "2e", 0.9759, 0.25, 0.1045], ["N", "2e", 0.9969, 0.25, 0.6389], ["I", "2e", 0.5363, 0.25, 0.2582]], "relaxed_in": "r²SCAN", "starting_structure": "a calculated one from the Alexandria database"}, "values": {"mean_charges_e": {"Nd": 1.92, "Pu": 1.97, "N": -1.57, "I": -0.76}, "charges_of_unlike_sites_e": {"N1": -1.5, "N2": -1.63}, "mean_basin_volumes_Å3": {"Nd": 19.8, "Pu": 20.6, "N": 15.6, "I": 47.7}}, "ground_state": {"method": "r²SCAN", "program": "our DFT code", "energy_above_hull_meV_per_atom": 0, "magnetic_order_without_4f_moments": "antiferromagnetic", "kind_of_order_is_decided_in_this_method": false}, "notes_on_the_results": {"notes": ["The remaining notes are on the crystal's structure and ground state.", "The ground state's moments on plutonium are the spins alone, without the orbital moments that spin–orbit coupling brings. The real moments on plutonium, and their order, may be quite different, or they may vanish.", "In its magnetic order, a distortion strains the crystal by up to 0.3% and shifts atoms by up to 0.03 Å, which is averaged out in the structure that is given.", "The ground state's band edges weren't searched for again with spin–orbit coupling, so its gap with that may be too wide."]}, "run_times": {"this_property": ["Our DFT code, r²SCAN single point with Bader charges (40 atoms, 60 k-points, spin-polarised): 14 min on 16 vCPUs (Intel Xeon)."]}}